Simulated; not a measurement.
{"formula": "Ca3Y3MgS8", "space_group": "R-3m", "property": "optical response and colour of a metal", "method": {"name": "r²SCAN", "program": "dft", "known_error": "In our tests on 21 metals, its reflectance near 633 nm missed the measured one by 4 percentage points in the median, but by 19 to 28 in copper, TiN and AuAl₂, and in an earlier test by 38 in VN."}, "notes": ["The spectrum is that of independent particles, without local fields or spin–orbit coupling. The free electrons' damping isn't calculated, but taken as 0.1 eV. The transitions between bands are smeared by 0.1 eV, and their lifetimes, which would smooth peaks and dips, are left out.", "A reflectance is a flat surface's at normal incidence, and the colour is that of its mirror reflection in daylight. They and ε are means over polarisations. The film is free-standing and has that mean ε, and the sunlight is AM1.5G. The sphere is far smaller than the wavelength, and a value for a range is a mean over photon energy.", "The lowest plasmon is taken as the first energy at which ε₁ rises through zero with an ε₂ under 2, or under 5 if that zero is sharp. The strongest peak of energy loss can lie far higher."], "structure": {"cell": {"a": 7.829, "c": 19.513}, "sites": [["Ca", "9d", 0.5, 0, 0.5], ["Y", "9e", 0.5, 0, 0], ["Mg", "3a", 0, 0, 0], ["S", "6c", 0, 0, 0.252], ["S", "18h", 0.1614, 0.8386, 0.0772]], "relaxed_in": "r²SCAN", "starting_structure": "a calculated one from the Alexandria database"}, "values": {"unscreened_plasma_energy_of_free_electrons_eV": 2.59, "least_unscreened_plasma_energy_over_polarisations_eV": 2.52, "polarisation_of_plasmon_and_onset": "none, as they are those of the mean ε", "lowest_plasmon_eV": 1.12, "interband_onset_eV": null, "width_of_clear_window_above_plasmon_eV": 2.32, "reflectance_percent": {"450 nm": 16, "550 nm": 13, "633 nm": 10, "650 nm": 9}, "permittivity_at_633_nm": {"ε1": 3.6, "ε2": 0.32}, "interband_ε2": {"0.5 eV": 0.14, "0.75 eV": 0.03, "1 eV": 0.01, "1.25 eV": 0.02, "1.5 eV": 0.59, "2 eV": 0.2, "3 eV": 0.26, "5 eV": 5.0}, "colour_CIELAB": {"L*": 42, "a*": -2, "b*": -8, "C*": 9}, "sunlight_absorbed_by_an_opaque_piece_percent": 77, "daylight_through_a_10_nm_film_percent": 94, "width_of_hyperbolic_range_eV": 0.0, "absorption_of_a_small_sphere_in_water_um2_per_um3": {"400 to 700 nm": 1.0, "700 to 1350 nm": 6.7}, "mean_interband_ε2_from_800_to_2500_nm": 0.1}, "ground_state": {"method": "r²SCAN", "program": "dft", "energy_above_hull_meV_per_atom": 29, "magnetic_order": "none"}, "notes_on_the_results": {"notes": ["The free electrons' plasma energy is 2.59 eV (2.6 across c and 2.5 along c). With the transitions between bands, the lowest plasmon lies at 1.12 eV, where the mean ε₁ rises through zero and ε₂, with the free electrons' part, is 0.49. By axis, the lowest plasmons are: 1.13 eV across c and 1.10 eV along c.", "Up to 8 eV, the mean ε₂ of the transitions between bands has local peaks of 0.81 at 1.6 eV, 6.8 at 4.5 eV and 8.3 at 6.8 eV. It is already over 1 at 0.3 eV, the lowest energy that is looked at, so no onset is given. But it falls under 1 higher up. Counting only energies below 5 eV, it stays there longest from 0.31 eV, and that stretch ends at 3.44 eV. It stays under 1 from the plasmon up to 3.44 eV, which is a clear window of 2.32 eV.", "Between 0.5 and 5 eV, a small sphere of it in water absorbs with its most prominent peak at 0.89 eV, where its cross-section for each volume is 87 μm² per μm³ and ε is −3.5 + 0.99i for the polarisation that absorbs most. The sphere's plasmon needs ε₁ near −3.5 and a small ε₂.", "From 7.69 eV to 7.89 eV, ε₁ is negative for one polarisation and positive for another. But to count as hyperbolic it has to be larger in size than ε₂ in both, and no such range is 0.05 eV wide. Within that stretch it comes nearest at 7.80 eV, where ε is −0.40 + 6.7i across c and 0.40 + 6.6i along c.", "The remaining notes are on the crystal's structure and ground state.", "The ground state's Fermi level lies about 0.6 eV above a gap of about 2.0 eV, with 1 electron between them for every 15 atoms."]}, "run_times": {"this_property": ["r²SCAN single point with independent-particle optics (15 atoms, 6×6×6 k-mesh, 190 bands, k·p interpolation between the k-points): 2.2 min on 4 vCPUs (AMD EPYC)."]}}